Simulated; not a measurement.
{"formula": "CaRhIn2", "space_group": "Cmcm", "property": "relaxed structure and formation energy", "method": {"name": "r²SCAN", "program": "dft", "known_error": "On alloys and other crystals with few anions or none in our tests, it missed measured formation enthalpies by 0.05 eV per atom and volumes by 1.5% on average. Its competing phases and elements may have used one too. Put on one zero, their energies agreed within 0.13 meV per atom in nine of ten, but about one magnetic run in fifty ended in another state."}, "notes": ["A learned potential took the relaxation's first steps, and DFT finished it. No distortion of lower symmetry was looked for, except any that an order of spins or orbitals brings, so the crystal may be unstable against one.", "The hull is built from a list of measured and predicted phases of these elements, in the same method. Most of those were relaxed by a learned potential and then loosely by DFT, which in a few left the potential's cell as it was.", "In our tests the cohesive energies of 22 transition metals missed by 0.4 eV per atom on average, and a compound carries its elements' errors in proportion.", "The states at the Fermi level are averaged over about 0.1 eV.", "The formation energy is relative to fcc Ca, fcc Rh and tetragonal In."], "caution": "Some of these results are doubtful; see the notes after them.", "structure": {"cell": {"a": 4.357, "b": 10.37, "c": 7.864}, "sites": [["Ca", "4c", 0, 0.0635, 0.25], ["Rh", "4c", 0, 0.7838, 0.25], ["In", "8f", 0, 0.351, 0.0527]], "relaxed_in": "r²SCAN", "before_relaxation": {"source": "a calculated one from the Alexandria database", "space_group": "Cmcm", "cell": {"a": 4.29, "b": 10.573, "c": 8.01}, "sites": [["Ca", "4c", 0, 0.0643, 0.25], ["Rh", "4c", 0, 0.7818, 0.25], ["In", "8f", 0, 0.3535, 0.0514]]}}, "values": {"formation_energy_eV_per_atom": -0.631, "energy_above_hull_meV_per_atom": 0, "cohesive_energy_eV_per_atom": 3.71, "band_gap_eV": 0.0, "states_at_fermi_level_per_eV_per_atom": 0.46, "unenhanced_sommerfeld_coefficient_mJ_per_K2_per_mol_of_atoms": 1.09, "density_g_per_cm3": 6.97, "volume_Å3_per_atom": 22.21, "magnetic_order": "none", "dimensions_of_bonding": 3, "is_polar": false, "nearest_neighbours_Å": {"Rh–In": 2.76, "Ca–Rh": 2.9}, "neighbours": {"Ca": "3 Rh (1 at 2.90 and 2 at 3.16 Å) and 10 In (4 at 3.35, 2 at 3.36 and 4 at 3.47 Å)", "Rh": "6 In at 2.76 Å and 3 Ca (1 at 2.90 and 2 at 3.16 Å)", "In": "3 Rh at 2.76 Å, 4 In (1 at 3.10, 2 at 3.13 and 1 at 3.20 Å) and 5 Ca (2 at 3.35, 1 at 3.36 and 2 at 3.47 Å)"}, "lowest_mixture_of_other_formulas": [{"formula": "Ca2Rh2In3", "space_group": "C2/m", "share_of_atoms": 0.618, "formation_energy_eV_per_atom": -0.621, "structure_is_by_analogy": true}, {"formula": "CaIn2", "space_group": "P6_3/mmc", "share_of_atoms": 0.221, "formation_energy_eV_per_atom": -0.594, "structure_is_from": "the Materials Project"}, {"formula": "Rh5In6", "space_group": "P-3m1", "share_of_atoms": 0.162, "formation_energy_eV_per_atom": -0.512, "structure_is_from": "our own calculations"}], "energy_above_that_mixture_meV_per_atom": -33}, "notes_on_the_results": {"notes": ["Another structure of this formula, one from the Materials Project in space group Pnma, lies 3 meV per atom below the crystal, which counts as a tie, and has nearly the same volume.", "The relaxed crystal is itself among the listed phases, one built by analogy with a form of SrRhIn₂.", "No lower state came from starting with parallel or opposed spins."]}, "run_times": {"relaxation_and_ground_state": ["The learned potential PET-MAD, first guess at the structure, which DFT may not use (8 atoms): 14 s on 4 vCPUs (AMD EPYC).", "r²SCAN single point, 7 runs (8 atoms): from 10 s (256 k-points, light settings) to 25 s (540 k-points) on 4 vCPUs (AMD EPYC), summing to 2.0 min.", "r²SCAN single point, 4 runs (16 atoms, spin-polarised, light settings): from 9 s (120 k-points) to 19 s (128 k-points) on 16 vCPUs (AMD EPYC), summing to 56 s.", "r²SCAN relaxation (8 atoms, 240 k-points, 7 steps): 12 s on 16 vCPUs (AMD EPYC).", "r²SCAN single point with band energies (8 atoms, 240 k-points, bands at 244 k-points): 16 s on 16 vCPUs (AMD EPYC).", "Together these used 32 vCPU-minutes."]}}